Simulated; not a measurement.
{"formula": "Ba3IrCl2", "space_group": "C2/m", "property": "orbital make-up of the electronic states", "method": {"name": "r²SCAN+rVV10, with Löwdin's projections of the states", "program": "our DFT code", "known_error": "In our tests on 61 crystals, our DFT code and VASP agreed within 0.05 eV on a centre and 1 point on a share nine times in ten, but another choice of orbitals often changes a share by 10 to 60% of itself, and typically moves a centre by 0.1 eV, or by 0.3 for an early metal's d and 0.7 for a metal's p."}, "notes": ["Our DFT code projects the states on free atoms' orbitals, made orthogonal by Löwdin's method, and our own script averages over energy, so counts and shares are approximate.", "A shell's centre is the mean energy of the middle 80% of its filled states, over all its element's atoms, and its marks are the means around their 10% and 90% points. Its count includes its share of the bonds, so a formally empty shell has one too.", "Energies are from the Fermi level, and states are counted down to −12 eV, or −17 for Ba 5p and Cl 3p. A shell may have gaps between its marks, so its centre is a mean and needn't be a level. Weight in a distant band can pull a mark far out, and the centre too.", "Densities of states are of both spins, and are converged to about 5%, except beside narrow peaks and in dips. Those at the Fermi level are averaged over about 0.1 eV, so beside a steep edge they take in its tail.", "The rest of the states lies in shells that aren't named, such as most elements' outer s, or in no orbital, as between the atoms. Most metals' empty p shells aren't projected on, so their neighbours' counts and shares take in part of that weight.", "The empty d shell of Ba is projected on for the shares, and not for the counts.", "The d shell of Ba is wide enough to take in part of the neighbours' states, so its weight at the Fermi level can be too high.", "These states are calculated without spin–orbit coupling, which would split Ba 5p and Ir 5d."], "values": {"filled_shells": {"Ba 5p": {"electrons_per_atom": 5.9, "centre_eV": -14.4, "lower_mark_eV": -14.7, "upper_mark_eV": -14.2}, "Ir 5d": {"electrons_per_atom": 8.9, "centre_eV": -2.13, "lower_mark_eV": -2.6, "upper_mark_eV": -1.8}, "Cl 3p": {"electrons_per_atom": 5.8, "centre_eV": -6.3, "lower_mark_eV": -6.7, "upper_mark_eV": -6.0}}, "states_at_the_fermi_level_per_eV_per_atom": 0.65, "mean_states_per_eV_per_atom_in_ranges_from_the_fermi_level": {"−1.5 to 0 eV": 0.11, "−0.3 to 0 eV": 0.51, "0 to 0.3 eV": 0.87, "0 to 1.5 eV": 0.71}, "shares_at_the_fermi_level_percent": {"Ba 5d": 71, "Cl 3p": 4, "Ir 5d": 2, "the rest": 24}, "states_at_the_fermi_level_per_eV_per_atom_of_its_element": {"Ba 5d": 0.92, "Ir 5d": 0.063, "Cl 3p": 0.07}}, "structure": {"cell": {"a": 7.759, "b": 13.4, "c": 8.033, "beta": 108.7}, "sites": [["Ba", "4i", 0.2824, 0, 0.7772], ["Ba", "8j", 0.2467, 0.3212, 0.7736], ["Ir", "4g", 0, 0.3321, 0], ["Cl", "2a", 0, 0, 0], ["Cl", "2d", 0, 0.5, 0.5], ["Cl", "4h", 0, 0.1575, 0.5]], "relaxed_in": "r²SCAN+rVV10", "starting_structure": "a calculated one from the Alexandria database"}, "ground_state": {"method": "r²SCAN+rVV10", "program": "our DFT code", "energy_above_hull_meV_per_atom": 26, "magnetic_order": "none"}, "notes_on_the_results": {"notes": ["Within 1.5 eV of the Fermi level the density of states, per eV and atom and averaged over about 0.1 eV, is highest (0.95) at +0.20 eV. It stays above half of that from −0.18 to +0.38 eV. Unaveraged, it is under 0.002, as in a gap or a very light band, from about −1.73 to −0.58 eV."]}, "run_times": {"this_property": ["Our DFT code, r²SCAN+rVV10 single point with density of states, 2 runs (12 atoms, 180 k-points, 900-point k-mesh for the density of states): 44 to 87 s each on 16 vCPUs.", "Of these, the runs added for the analysis of the shells (methods run: r²SCAN+rVV10) used 23 vCPU-minutes.", "Of these, the runs added for the analysis of the Fermi level (methods run: r²SCAN+rVV10) used 12 vCPU-minutes.", "A calculation may also rest on runs that weren't added for it."]}}